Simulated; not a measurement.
{"formula": "IrSe2Br12", "space_group": "C2/m", "property": "electric field gradients and quadrupole couplings", "method": {"name": "r²SCAN+rVV10", "program": "dft", "known_error": "These runs use the DFT code's usual PAW data, as the ground state did."}, "notes": ["The gradients are for atoms at rest. Vzz is the tensor's principal value of largest size. A coupling is the size of eQVzz/h, for the isotope's tabulated quadrupole moment Q (Stone, IAEA, INDC(NDS)-0833, 2021). A site's number counts its element's sites in the structure's order.", "Spin–orbit coupling is left out, which can move the gradients at and beside Ir. In our tests it moved some heavy elements' by next to nothing, and Bi's in Bi₂Se₃ by over half.", "The gradients are those of the magnetic state, whose order, uneven filling of the orbitals or slight distortion can give a site a gradient or an asymmetry that the structure's symmetry forbids. Where it makes a site's atoms differ, the largest is given. An NQR line leaves out the hyperfine field of that order, which would split it.", "The gradient at Ir depends on how its open d shell is filled, which spin–orbit coupling, left out here, can change. In our tests on four salts of Fe with nearly degenerate d orbitals, the splittings were mostly 1.6 to 3 times too large.", "The remaining notes are on the crystal's structure and ground state.", "Without a U, the gap in r²SCAN+rVV10 of a compound with moments on an open d shell can be several times too narrow.", "The magnetic orders were compared without spin–orbit coupling, which is strong on Ir, and can change which is lowest.", "r²SCAN+rVV10 can choose the wrong magnetic order, or give one to a crystal that really has none."], "caution": "Some of these results are doubtful; see the notes after them.", "structure": {"cell": {"a": 14.001, "b": 11.053, "c": 6.411, "beta": 113.9}, "sites": [["Ir", "2a", 0, 0, 0], ["Se", "4i", 0.2816, 0, 0.2743], ["Br", "4i", 0.1246, 0, 0.8116], ["Br", "4i", 0.3584, 0, 0.6825], ["Br", "8j", 0.1064, 0.1573, 0.2639], ["Br", "8j", 0.1252, 0.3366, 0.7917]], "relaxed_in": "r²SCAN+rVV10", "starting_structure": "a guess, made by putting other elements into another crystal's structure, and relaxing or resizing it with learned potentials"}, "values": {"sites": {"Ir": {"Vzz_1e21_V_per_m2": 25.5, "asymmetry": 0.96, "Vzz_axis": "at 51° to its shortest bond (to Br)", "isotope": "191Ir", "quadrupole_coupling_size_MHz": 504, "highest_NQR_line_MHz": 288}, "Se": {"Vzz_1e21_V_per_m2": -11.8, "asymmetry": 0.04}, "Br1": {"Vzz_1e21_V_per_m2": -38.0, "asymmetry": 0.97, "isotope": "79Br", "quadrupole_coupling_size_MHz": 283, "highest_NQR_line_MHz": 162}, "Br2": {"Vzz_1e21_V_per_m2": 70.2, "asymmetry": 0.0, "isotope": "79Br", "quadrupole_coupling_size_MHz": 524, "highest_NQR_line_MHz": 262}, "Br3": {"Vzz_1e21_V_per_m2": 36.5, "asymmetry": 0.44, "isotope": "79Br", "quadrupole_coupling_size_MHz": 273, "highest_NQR_line_MHz": 141}, "Br4": {"Vzz_1e21_V_per_m2": 75.7, "asymmetry": 0.05, "isotope": "79Br", "quadrupole_coupling_size_MHz": 565, "highest_NQR_line_MHz": 283}}}, "ground_state": {"method": "r²SCAN+rVV10", "program": "dft", "energy_above_hull_meV_per_atom": 12, "magnetic_order": "ferromagnetic", "kind_of_order_is_decided_in_this_method": false}, "notes_on_the_results": {"notes": ["By Löwdin's projections in the DFT code, Ir's d orbitals hold 7.58 electrons, and dxy + dx²−y² − (dxz + dyz)/2 − dz² is +0.34, with z along the axis of Vzz. These counts move charge from anions to cations, so they compare only between sites with like neighbours, and to about 0.03 electron. A positive imbalance makes Vzz more positive, but uneven p orbitals, which aren't counted, often outweigh it.", "The gradient at Ir is less sure than the known error says.", "Where the asymmetry is near 1, Vzz's sign and axis say little.", "The remaining notes are on the crystal's structure and ground state.", "The magnetic order is undecided, since the lowest states are too close to rank with confidence.", "We don't give the band gap with spin–orbit coupling, which is in doubt."]}, "run_times": {"this_property": ["r²SCAN+rVV10 single point with electric field gradients (15 atoms, 432 k-points, spin-polarised): 2.9 min on 16 vCPUs (Intel Xeon).", "r²SCAN+rVV10 single point with electric field gradients on a coarser k-mesh as a check (15 atoms, 245 k-points, spin-polarised): 78 s on 16 vCPUs (Intel Xeon).", "r²SCAN+rVV10 single point (15 atoms, 256 k-points, spin-polarised): 1.9 min on 16 vCPUs (Intel Xeon).", "Together these used 97 vCPU-minutes."]}}